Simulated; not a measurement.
{"formula": "KCoVS3", "space_group": "P2_1/m", "property": "orbital make-up of the electronic states", "method": {"name": "r²SCAN, with Löwdin's projections of the states", "program": "our DFT code", "known_error": "In our tests on 61 crystals, our DFT code and VASP agreed within 0.05 eV on a centre and 1 point on a share nine times in ten, but another choice of orbitals often changes a share by 10 to 60% of itself, and typically moves a centre by 0.1 eV, or by 0.3 for an early metal's d and 0.7 for a metal's p."}, "notes": ["Our DFT code projects the states on free atoms' orbitals, made orthogonal by Löwdin's method, and our own script averages over energy, so counts and shares are approximate.", "A shell's centre is the mean energy of the middle 80% of its filled states, over all its element's atoms, and its marks are the means around their 10% and 90% points. Its count includes its share of the bonds, so a formally empty shell has one too.", "Energies are from the Fermi level, and states are counted down to −12 eV, or −17 for K 3p, V 3d and S 3p. A shell may have gaps between its marks, so its centre is a mean and needn't be a level. Weight in a distant band can pull a mark far out, and the centre too.", "Densities of states are of both spins, and are converged to about 5%, except beside narrow peaks and in dips. Those at the Fermi level are averaged over about 0.1 eV, so beside a steep edge they take in its tail.", "The empty d shell of K isn't projected on, though those of Ca, Sr and Ba are. So the other atoms' figures take in part of that weight, and can read up to about a fifth higher than they would beside one of those three.", "The rest of the states lies in shells that aren't named, such as most elements' outer s, or in no orbital, as between the atoms. Most metals' empty p shells aren't projected on, so their neighbours' counts and shares take in part of that weight.", "The remaining notes are on the crystal's structure and ground state.", "r²SCAN can give a metal moments that are too large, or that the real one lacks, and can choose the wrong order.", "r²SCAN puts the magnetic metals Cr, Fe and Co too low in energy beside many of their compounds, so this crystal's energy above the hull may be too high."], "caution": "The crystal's structure or ground state is in some doubt; see the notes after the results.", "values": {"filled_shells": {"K 3p": {"electrons_per_atom": 6.0, "centre_eV": -14.33, "lower_mark_eV": -14.7, "upper_mark_eV": -13.9}, "Co 3d": {"electrons_per_atom": 7.6, "centre_eV": -2.65, "lower_mark_eV": -5.0, "upper_mark_eV": -0.7}, "V 3d": {"electrons_per_atom": 3.7, "centre_eV": -2.49, "lower_mark_eV": -6.0, "upper_mark_eV": -0.7}, "S 3p": {"electrons_per_atom": 4.8, "centre_eV": -3.58, "lower_mark_eV": -5.5, "upper_mark_eV": -1.2}}, "states_at_the_fermi_level_per_eV_per_atom": 0.12, "mean_states_per_eV_per_atom_in_ranges_from_the_fermi_level": {"−1.5 to 0 eV": 0.69, "−0.3 to 0 eV": 0.22, "0 to 0.3 eV": 0.46, "0 to 1.5 eV": 0.47}, "shares_at_the_fermi_level_percent": {"V 3d": 40, "Co 3d": 34, "S 3p": 23, "the rest": 3}, "states_at_the_fermi_level_per_eV_per_atom_of_its_element": {"Co 3d": 0.25, "V 3d": 0.29, "S 3p": 0.056}}, "structure": {"cell": {"a": 8.215, "b": 3.512, "c": 9.103, "beta": 114.49}, "sites": [["K", "2e", 0.2383, 0.25, 0.2557], ["Co", "2e", 0.0833, 0.25, 0.6073], ["V", "2e", 0.6891, 0.25, 0.1613], ["S", "2e", 0.1205, 0.25, 0.862], ["S", "2e", 0.5291, 0.25, 0.866], ["S", "2e", 0.7758, 0.25, 0.449]], "relaxed_in": "r²SCAN", "starting_structure": "a calculated one from the Alexandria database"}, "ground_state": {"method": "r²SCAN", "program": "our DFT code", "energy_above_hull_meV_per_atom": 43, "magnetic_order": "ferrimagnetic", "kind_of_order_is_decided_in_this_method": false}, "notes_on_the_results": {"notes": ["Within 1.5 eV of the Fermi level the density of states, per eV and atom and averaged over about 0.1 eV, is highest (1.20) at −1.10 eV. It stays above half of that from −1.63 to −0.78 eV, which reaches beyond those 1.5 eV. Within 1.5 eV of the Fermi level it is lowest (0.096) at +0.55 eV.", "The remaining notes are on the crystal's structure and ground state.", "The magnetic order is undecided, since the lowest states are too close to rank with confidence.", "The ground state's bands, in r²SCAN, touch or overlap only slightly, and that functional can close a real gap."]}, "run_times": {"this_property": ["Our DFT code, r²SCAN single point with density of states (12 atoms, 250 k-points, 1,368-point k-mesh for the density of states, spin-polarised): 3.0 min on 16 vCPUs (Intel Xeon)."]}}